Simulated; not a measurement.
{"formula": "SrCaCuGeSi2", "space_group": "Fmmm", "property": "plasma frequency and Fermi velocity", "method": {"name": "r²SCAN", "program": "The DFT code and BoltzTraP2 26.3.1", "known_error": "In our tests on 28 metals, its plasma frequencies missed the measured ones by 13% in the median and were mostly too high, most of all in the magnets Fe and FeSn, at 1.7 and 2.6 times the measured."}, "notes": ["BoltzTraP2 interpolated the bands from 381 irreducible k-points. The sums over the Fermi surface are at 300 K, without spin–orbit coupling. The plasma frequency is Drude's, unscreened. All electrons are taken to have one mean free path λ, which isn't calculated. Correlations that make electrons heavier are left out."], "structure": {"cell": {"a": 8.208, "b": 9.044, "c": 14.129}, "sites": [["Sr", "8h", 0, 0.245, 0], ["Ca", "8f", 0.25, 0.25, 0.25], ["Cu", "8i", 0, 0, 0.3366], ["Ge", "8i", 0, 0, 0.1706], ["Si", "16n", 0.2443, 0, 0.416]], "relaxed_in": "r²SCAN", "starting_structure": "a calculated one from the Open Quantum Materials Database"}, "values": {"plasma_frequency_eV": 1.98, "rms_fermi_velocity_1e5_m_per_s": 5.17, "resistivity_times_mean_free_path_1e-16_ohm_m2": 66.2, "lowest_plasma_frequency_eV": 1.49, "highest_plasma_frequency_eV": 2.2, "resistivity_times_mean_free_path_along_best_axis_1e-16_ohm_m2": 52.5, "resistivity_times_mean_free_path_along_worst_axis_1e-16_ohm_m2": 114}, "ground_state": {"method": "r²SCAN", "program": "dft", "energy_above_hull_meV_per_atom": 14, "magnetic_order": "none"}, "notes_on_the_results": {"notes": ["The plasma frequency is 2.20 eV along c, 2.15 along a and 1.49 along b, with a root mean square of 1.98. On their own k-mesh, these sums have 0.12 states per eV and atom at the Fermi level.", "The resistivity times λ is 52.5 × 10⁻¹⁶ Ω m² along c, 57.2 along a and 114 along b, with a harmonic mean of 66.2."]}, "run_times": {"this_property": ["r²SCAN single point with band energies, 5 runs (12 atoms, 189 k-points): from 10 s (bands at 62 k-points) to 30 s (bands at 381 k-points) on 16 vCPUs (AMD EPYC), summing to 1.9 min.", "BoltzTraP2, band interpolation and Boltzmann transport, 3 runs (12 atoms, 5 bands): from 2 s (152 irreducible k-points) to 3 s (381 irreducible k-points) on 4 vCPUs (AMD EPYC), summing to 8 s.", "Together these used 30 vCPU-minutes."]}}